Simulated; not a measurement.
{"what": "One Ar atom of 75 eV hits bare Ru(0001), along the normal, as an ion from a plasma would", "aimed_at": "a point 0.1 Å from the middle of the widest gap between the top atoms", "series": "Other records change one of the energy, the projectile, the angle, the aim and the surface.", "method": "Born–Oppenheimer dynamics on r²SCAN forces from plane-wave PAW DFT in VASP, at a cutoff of 400 eV, with the PAW files Ru_sv_GW and Ar_GW, the Γ point, Gaussian smearing of 0.2 eV and no dipole correction. Our script moved the atoms by velocity Verlet, with a varying time step. The slab was relaxed in r²SCAN, to forces of 0.02 eV/Å, and starts at rest, with no thermal or zero-point motion. The Ar arrives as a neutral atom with 75 eV far from the surface, and stands for an ion that has been neutralised on its way in. The atoms at the slab's back are on weak springs, with friction and a mass of at least 16 daltons, so that they take up the shock as a deep solid would. Atoms over 5.3 Å to the side of the first contact have a weaker friction, which takes up what would have spread sideways, unless the projectile has touched them or they're off their sites. Spin-polarised states are tried as atoms come loose, but only for H and for those with two or more unpaired electrons when free, and not always for fast ones, which can be taken out from 1 Å beyond a bond's length. If a trial's state is lower, and the atom or group that gains the moment is loose, that gets the difference back as motion, having been pulled back by too high a state. Otherwise the difference is lost. Whatever comes clear of the slab is taken out of the cell, and its energy is corrected for the rest of its way by calculating it and the slab apart. The run ends 60 fs after the last atom had 1 eV or was on its way out, or at a limit of time or steps. It goes on for up to 510 fs after the hardest collision while a halogen, or a projectile heavier than He, is driven in and most of the energy is potential, since it may then rebound. If a bond has changed, an atom other than H is over 2 Å from its place, or the slab has gained or lost an atom, it's then relaxed with its back held, which is a sudden quench.", "surface": "The slab was cut from the bulk crystal, with 5 atomic layers. The lowest 2 are held at the bulk's places. For this impact it was repeated sideways, to 2.33 times the area. The cell is Ru₁₄₀, over 176 Å², and 8.4 Å thick. Here only 28 atoms count as its back, and the rest are free.", "known_errors": "This is one trajectory, and no yield or mean. The first collision changes smoothly with the aim and the energy, but what leaves and what damage stays can change wholly with a shift of a few tenths of an Å, as a real surface's vibrations would bring. The surface is undamaged, where one under a plasma is soon disordered. The electrons stay in their ground state, so an ion's neutralisation energy and any heating of the electrons are left out. Along the part of its path that lies no more than 1 Å outside the slab, Lindhard and Scharff's formula puts the projectile's loss to them at 3.7 eV (5% of its energy), which is only a rough guide for so slow an atom. The usual cells' sizes and frictions were tested with the learned potential NEP89 and a ZBL repulsion, on 780 impacts of Ar at 25 to 75 eV on 13 surfaces, against cells of about 800 to 1,500 atoms, which for the amorphous ones were wider but no deeper. The projectile's fate was the same in 97%, and the energy that it kept differed by a mean 0.4% of the impact's. Where either cell lost an atom off its top, both lost as many in about 70%. The counts of broken bonds differed by 28% of their mean. In r²SCAN this method passed our check against measured scattering and trapping of noble gases on Pt and W, which doesn't test damage or sputtering. For Xe of 4 to 14 eV on Pt(111), the 89 of 96 trajectories that left at the measured angles lost a mean 47% of their energy, against 53% measured at 800 K (Rettner, Barker and Bethune, Phys. Rev. Lett. 67, 2183 (1991), read off a later replot). Their mean error was 11% of the loss, and 34% of its larger changes, of which 94% had the right sign. That met the mark that we had set beforehand. Of He atoms of 8, 15 and 25 eV on W(100), in a narrower cell of 64 atoms with the c(2×2) reconstruction, 0 of 32, 4 of 32, 9 of 32 weren't reflected, which a thin slab and a short run overstate, against 1%, 6%, 20% measured (van Gorkum and Kornelsen, Radiat. Eff. 52, 25 (1980)). That met the mark that we had set beforehand.", "doubts": ["Some of these results are doubtful; see the notes after them."], "depths": "Depths count down from the host's top, which is the highest atom of its own elements in the slab at rest, outside any loose molecule, and are negative above that. Bonds are judged by distance.", "first_atoms_near_the_line_of_flight_in_r²SCAN": [{"atom": "Ru", "depth_Å": 0.0, "off_the_line_by_Å": 1.46, "bonded_to": "9 Ru", "its_shortest_bond_Å": 2.57, "Bader_charge_e": -0.06}, {"atom": "Ru", "depth_Å": 0.0, "off_the_line_by_Å": 1.58, "bonded_to": "9 Ru", "its_shortest_bond_Å": 2.57, "Bader_charge_e": -0.06}, {"atom": "Ru", "depth_Å": 0.0, "off_the_line_by_Å": 1.63, "bonded_to": "9 Ru", "its_shortest_bond_Å": 2.57, "Bader_charge_e": -0.06}, {"atom": "Ru", "depth_Å": 2.05, "off_the_line_by_Å": 0.1, "bonded_to": "12 Ru", "its_shortest_bond_Å": 2.57, "Bader_charge_e": 0.07}], "outcome_in_r²SCAN": "The Ar is reflected, and keeps 8.80 eV (11.7% of its energy). Nothing else leaves within 700 fs. Once relaxed, atoms of the slab that have moved by over 1 Å: 1 Ru (it began level with the host's top). The furthest move is 5.87 Å. Bonds between its remaining atoms that are broken: 9 Ru–Ru. New ones: 3 Ru–Ru (2.32 to 2.34 Å).", "the_trajectory_in_r²SCAN": {"fs": 700, "steps": 203, "the_projectile's_greatest_depth_Å": 0.93, "its_closest_approaches_Å": {"Ru": 1.29}, "what_came_clear": [{"what": "Ar", "through": "the top", "clear_after_fs": 120, "kinetic_energy_far_away_eV": 8.8, "degrees_from_the_normal": 5, "turned_by_degrees": 175, "cost_of_the_rest_of_its_way_when_taken_out_eV": 0.03}], "greatest_kinetic_energy_of_one_of_the_slab's_atoms_eV": {"Ru": {"in_the_trajectory": 36.98, "from_a_head-on_collision_of_two_free_atoms": 60.91}}, "where_the_energy_is_at_the_end_eV": {"the_motion_of_all_that_left": 8.8, "the_motion_of_all_that_stayed": 8.42, "potential_energy": 15.54, "taken_up_by_friction": 42.21, "lost_by_the_total's_error": 0.03}, "some_steps": {"columns": ["fs", "the projectile's depth, Å", "its kinetic energy, eV", "its nearest atom, Å", "the slab's kinetic energy, eV", "the potential energy, eV"], "rows": [[0.7, -3.87, 75.04, "Ru 4.14", 0.0, -0.03], [4.1, -3.22, 74.96, "Ru 3.54", 0.0, 0.01], [7.5, -2.57, 74.61, "Ru 2.96", 0.0, 0.35], [10.9, -1.92, 73.17, "Ru 2.42", 0.0, 1.78], [14.4, -1.27, 68.13, "Ru 1.94", 0.03, 6.75], [18.2, -0.63, 53.58, "Ru 1.62", 0.73, 20.63], [22.5, 0.01, 39.83, "Ru 1.61", 5.81, 29.33], [27.3, 0.65, 28.73, "Ru 1.45", 13.86, 32.07], [30.5, 0.91, 2.81, "Ru 1.29", 27.46, 44.99], [40.0, 0.54, 7.14, "Ru 1.97", 47.95, 20.23], [62.2, -0.78, 8.02, "Ru 2.50", 39.31, 27.91], [92.5, -2.72, 8.86, "Ru 3.33", 22.5, 43.33], [112.4, -4.02, 8.84, "Ru 4.16", 11.4, 51.96], [154.4, null, null, null, 20.0, 37.31], [664.0, null, null, null, 11.56, 14.03]]}}, "the_hardest_collision": {"about": "The step with the greatest force on the projectile, before anything had left. Its potential energy counts from the slab at rest and the projectile far away, and is a single point in each method on r²SCAN's structures. ", "fs": 30.5, "depth_Å": 0.91, "nearest_atom": "Ru", "distance_Å": 1.29, "r²SCAN_force_eV_per_Å": 135.5, "the_projectile's_kinetic_energy_eV": 2.81, "potential_energy_eV": {"r²SCAN": 44.99, "r²SCAN+rVV10": 44.72, "PBEsol": 43.66, "RPBE": 46.54}, "the_methods'_spread": "2.88 eV, which is 4% of the impact's energy"}, "afterwards": {"about": "The slab was relaxed in r²SCAN to forces of 0.06 eV/Å, which can leave a few tenths of an eV of strain. The lasting energy is that of this slab, and of each atom or group that was taken out, relaxed and at rest, over the untouched slab's and the free projectile's. The other methods' are single points on r²SCAN's structures. One k-point couples the damage to its periodic images, so each method's value includes -0.54 eV, by which a shifted 2×2 mesh changes r²SCAN's on the same structures.", "lasting_energy_eV (negative is downhill)": {"r²SCAN": 3.58, "r²SCAN+rVV10": 3.71, "PBEsol": 3.85, "RPBE": 3.36}, "methods_on_its_sign": "they agree", "starting_places_with_no_like_atom_within_1_Å": "1 Ru", "the_furthest_moves_of_over_1_Å": ["Ru from 1.46 -0.03 0.00 to 5.36 -4.10 1.65"]}, "starting_structure": {"about": "36 atoms at and beneath the first contact, relaxed in r²SCAN. All places are in Cartesian Å, with x and y from the aim, and z from the host's top. The line of flight crosses x = y = 0 at z = 0.00.", "cell": [[9.343, -10.788, 0.0], [14.014, 2.697, 0.0], [0.0, 0.0, 22.4]], "atoms": ["Ru 1.46 -0.03 0.00", "Ru -0.87 1.31 0.00", "Ru -0.87 -1.38 0.00", "Ru 1.46 2.66 0.00", "Ru 1.46 -2.73 0.00", "Ru -3.21 -0.03 0.00", "Ru 3.80 1.31 0.00", "Ru 3.80 -1.38 0.00", "Ru -0.87 4.01 0.00", "Ru -3.21 2.66 0.00", "Ru -0.87 -4.08 0.00", "Ru -3.21 -2.73 0.00", "Ru 3.80 4.01 0.00", "Ru 1.46 5.36 0.00", "Ru 3.80 -4.08 0.00", "Ru 1.46 -5.43 0.00", "Ru -0.09 -0.03 -2.05", "Ru 2.24 1.31 -2.05", "Ru 2.24 -1.38 -2.05", "Ru -0.09 2.66 -2.05", "Ru -0.09 -2.73 -2.05", "Ru -2.43 1.31 -2.05", "Ru -2.43 -1.38 -2.05", "Ru 4.58 -0.03 -2.05", "Ru 2.24 4.01 -2.05", "Ru 2.24 -4.08 -2.05", "Ru -2.43 4.01 -2.05", "Ru -2.43 -4.08 -2.05", "Ru -4.77 -0.03 -2.05", "Ru 4.58 2.66 -2.05", "Ru 1.46 -0.03 -4.20", "Ru -0.87 1.31 -4.20", "Ru -0.87 -1.38 -4.20", "Ru 1.46 2.66 -4.20", "Ru 1.46 -2.73 -4.20", "Ru -3.21 -0.03 -4.20"]}, "notes_on_the_results": {"doubts": ["The run reached its limit of time at 700 fs, so more might yet have happened."]}, "run_times": ["a relaxation in VASP, with no result: 5,925 s on 32 vCPUs (AMD EPYC).", "r²SCAN relaxation in VASP (140 atoms): 9,055 s on 32 vCPUs (Intel Xeon).", "single points of a free atom or molecule in VASP, in several spin states (r²SCAN) (1 atoms): 32 s on 16 vCPUs (AMD EPYC).", "a leg of a r²SCAN trajectory in VASP, 9 runs (141 atoms): 7,317 to 13,317 s each on 32 vCPUs (AMD EPYC, Intel Xeon).", "single points in VASP (r²SCAN, r²SCAN+rVV10, PBEsol, RPBE), 3 runs (140 to 141 atoms): 1,658 to 3,000 s each on 32 vCPUs (AMD EPYC, Intel Xeon).", "single points of a free atom or molecule in VASP, in several spin states (r²SCAN, r²SCAN+rVV10, PBEsol, RPBE) (1 atoms): 54 s on 16 vCPUs (AMD EPYC).", "r²SCAN relaxation in VASP, after an impact (140 atoms): 4,760 s on 32 vCPUs (Intel Xeon).", "single point in VASP (r²SCAN), 2 runs (140 atoms): 4,396 to 4,705 s each on 32 vCPUs (AMD EPYC).", "r²SCAN single point in VASP, with Bader's charges by critic2 (140 atoms): 2,023 s on 32 vCPUs (AMD EPYC)."]}